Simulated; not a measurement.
{"formula": "TiRh2Zn", "space_group": "Fm-3m", "property": "Bader charges", "method": {"name": "r²SCAN, with Bader's analysis of the density", "program": "our DFT code", "known_error": "In our tests on over 100 crystals, our DFT code's and VASP's mean charges of an element differed by 0.01 e in the median, and by about 0.3 e at most, in perchlorates, where our DFT code's match a calculation with all the electrons."}, "notes": ["A Bader charge is not an oxidation state: in a salt it's usually smaller, and in an alloy it also counts how the atoms share the space.", "Our own script averages the atoms' charges, and gives any maximum of the density on a bond between two like atoms of a non-metal or metalloid to those atoms.", "Electrons between the atoms, as in an electride, count as an atom's unless the density has a maximum there."], "structure": {"cell": {"a": 6.045}, "sites": [["Ti", "4a", 0, 0, 0], ["Rh", "8c", 0.25, 0.25, 0.25], ["Zn", "4b", 0.5, 0.5, 0.5]], "relaxed_in": "r²SCAN", "starting_structure": "a calculated one from the Open Quantum Materials Database"}, "values": {"mean_charges_e": {"Ti": 1.55, "Rh": -0.92, "Zn": 0.28}, "mean_basin_volumes_Å3": {"Ti": 9.0, "Rh": 17.6, "Zn": 11.1}}, "ground_state": {"method": "r²SCAN", "program": "our DFT code", "energy_above_hull_meV_per_atom": 0, "magnetic_order": "none"}, "run_times": {"this_property": ["Our DFT code, r²SCAN single point with Bader charges (4 atoms, 16×16×16 k-mesh): 11 s on 4 vCPUs (AMD EPYC)."]}}